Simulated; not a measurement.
{"title": "On Rh(111) with an adatom, one Rh atom takes 2 Cl and then 2 PMe₃", "sort": "ligands on a metal's adatom", "process": "A model of a step in thermal atomic layer etching. Materials and reagents are varied systematically, so this pair needn't be a known or workable etch.", "surface": "Rh(111) with an adatom. The reacting atom is the added Rh. It starts with 3 Rh as neighbours.", "notation": "Each energy is that of its equation's right side less the left, so it's negative where energy is released. What isn't in square brackets is a gas. PMe₃ is trimethylphosphine.", "series": [{"series": "On metals with an adatom, a metal atom takes 2 Cl and then 2 PMe₃", "what_changes": "the surface", "here": "Rh(111) with an adatom"}, {"series": "On a face-centred cubic metal's (111) face with an adatom, a metal atom takes 2 Cl and then 2 PMe₃", "what_changes": "the metal", "here": "Rh"}, {"series": "On Rh(111) with an adatom, one Rh atom takes 2 Cl and then one PMe₃ after another", "what_changes": "their number", "here": 2}], "method": {"slab": "The slab was cut from the crystal at r²SCAN+rVV10's lattice, with 3 atomic layers, of which the lowest is held at the bulk's places. One further atom sits where the crystal would go on. For this record DFT relaxed all but the 25 held atoms of the slab's 76 (Rh₇₆), in a periodic cell of 13.39 by 13.39 Å at 60° (1.55 nm²) that is 25 Å high.", "dft": "Plane-wave PAW DFT in our DFT code, with a cutoff of 570 eV (around which the plane waves fade out), a 3×3 mesh of k-points centred on Γ, Gaussian smearing of 0.1 eV and a dipole correction. Each gas is one molecule in a box, at the same cutoff. Structures were converged on r²SCAN+rVV10's own forces, to 0.03 eV/Å unless a doubt says otherwise, by our optimiser, in which a learned potential only chooses the next point. Each energy is then a single point with a search for lower electronic states, magnetic ones included. The values in rev-vdW-DF2 and RPBE are such single points on r²SCAN+rVV10's structures, and not those methods' own minima or saddles. RPBE has no dispersion term, so can put a state that dispersion binds, as it does a large adsorbed molecule, far too high.", "search": "Each changed surface was searched with the potential PET-MAD-S 1.6, learned from r²SCAN without spin, with D3(BJ) added, in 144 relaxations from random starts, short hot dynamics and ligands placed anew. The lowest forms were then annealed and ranked again by a second learned potential, for further starts. Only forms in which every ligand is whole and bonded to the reacting atom, and no other metal atom has moved by over 1.6 Å, were counted. Each ligand also had to be no more than 0.3 Å further from the adatom than from the terrace. Molecules' shapes and spins were searched with the learned potential OrbMol-v2. DFT relaxed the lowest one or few of each, and its own lowest is given. A lower form may exist.", "crystal": "The bulk crystal is Rh in the space group Fm-3m, relaxed in r²SCAN+rVV10, with a 21×21×21 mesh of k-points."}, "known_errors": ["This sort of step hasn't been checked against measurements on surfaces.", "A search with twice the effort and another seed led DFT to a form of one of the changed surfaces over 0.1 eV lower in 11 of 46 repeated cases (by up to 1.33 eV). Those repeats were made without any deeper search. On halides, slabs with 1.5 to 2.1 times the atoms changed 12 cases' energies by 0.076 eV on average (2.1% of their mean size), and by at most 0.22. VASP, on the same structures and where it found the same total moments, changed 26 cases' energies by 0.035 eV on average (1.3% of their mean size), and by at most 0.18. A finer k-mesh changed 24 cases' energies by 0.007 eV on average (0.2% of their mean size), and by at most 0.08.", "Molecules and crystals passed our check of the changes between like cases, against measured or tabulated enthalpies, which include the vibrations that these energies lack. r²SCAN+rVV10's mean errors, with their shares of the enthalpies' mean size, were 0.17 eV (5%) for 19 sublimations of halides, 0.10 eV (9%) for 13 gaseous dimers and adducts, 0.31 eV (33%) for 9 gas reactions that each exchange two to four F for Cl (half of it from InF₃ alone) and 0.33 eV (35%) for 4 reactions that form gaseous acetylacetonates. In the first two groups its values mostly lie above the enthalpies. On r²SCAN+rVV10's structures the four shares were 4, 8, 50 and 52% in HSE06-D3(BJ); 11, 10, 39 and 46% in rev-vdW-DF2; 43, 42, 41 and 53% in RPBE; 4, 5, 35 and 24% in ωB97M-V.", "Energies are electronic ones, extrapolated to no smearing, with no zero-point, thermal or entropy terms and no spin–orbit coupling. They hold for this slab and coverage, and the slab's size wasn't varied for this case.", "These are differences between minima. No barrier was calculated, nor any decomposition of the ligands, and each gas is the one written molecule, though some would condense or form larger ones."], "doubts": ["Some of these results are doubtful; see the notes after them."], "values": [{"quantity": "energy to take up the last ligand", "definition": "[the surface with 2 Cl and 1 PMe₃ on its Rh atom] + PMe₃ → [the surface with 2 Cl and 2 PMe₃ on its Rh atom]", "eV": {"r²SCAN+rVV10": -1.86, "rev-vdW-DF2": -1.73, "RPBE": -0.53}, "agreement": "The 2 methods with dispersion agree on the sign, and span 0.13 eV, or 7% of r²SCAN+rVV10's value. RPBE, without dispersion, has the same sign as r²SCAN+rVV10."}, {"quantity": "energy for the atom to leave with its ligands", "definition": "[the surface with 2 Cl and 2 PMe₃ on its Rh atom] → [the surface without its Rh atom] + RhCl₂(PMe₃)₂", "eV": {"r²SCAN+rVV10": 4.18, "rev-vdW-DF2": 3.82, "RPBE": 1.23}, "agreement": "The 2 methods with dispersion agree on the sign, and span 0.36 eV, or 9% of r²SCAN+rVV10's value. RPBE, without dispersion, has the same sign as r²SCAN+rVV10."}, {"quantity": "energy of the whole removal from this site", "definition": "[the starting surface] + 2 HCl + 2 PMe₃ → [the surface without its Rh atom] + RhCl₂(PMe₃)₂ + H₂", "eV": {"r²SCAN+rVV10": -3.35, "rev-vdW-DF2": -2.97, "RPBE": -2.38}, "agreement": "The 2 methods with dispersion agree on the sign, and span 0.38 eV, or 11% of r²SCAN+rVV10's value. RPBE, without dispersion, has the same sign as r²SCAN+rVV10."}, {"quantity": "energy of the whole removal from the bulk crystal", "definition": "[one Rh atom's share of the bulk crystal] + 2 HCl + 2 PMe₃ → RhCl₂(PMe₃)₂ + H₂", "eV": {"r²SCAN+rVV10": -1.77, "rev-vdW-DF2": -1.35, "RPBE": -1.08}, "agreement": "The 2 methods with dispersion agree on the sign, and span 0.42 eV, or 24% of r²SCAN+rVV10's value. RPBE, without dispersion, has the same sign as r²SCAN+rVV10."}], "notes": ["In the search for the surface with 2 Cl and 1 PMe₃ on its Rh atom, the learned potential met a form 0.56 eV below its own lowest, in which a ligand broke up or bonded to another atom than a metal's, and which DFT didn't calculate. That form was passed over, so the state may be metastable.", "In the search for the surface with 2 Cl and 2 PMe₃ on its Rh atom, the learned potential met a form 0.39 eV below its own lowest, in which a ligand was no longer bonded to the reacting atom, and which DFT didn't calculate. That form was passed over, so the state may be metastable.", "In rev-vdW-DF2 the atoms' moments differ much from r²SCAN+rVV10's in the starting surface, the surface with 2 Cl and 1 PMe₃ on its Rh atom and the surface with 2 Cl and 2 PMe₃ on its Rh atom.", "In RPBE the atoms' moments differ much from r²SCAN+rVV10's in the starting surface, the surface with 2 Cl and 1 PMe₃ on its Rh atom and the surface with 2 Cl and 2 PMe₃ on its Rh atom."], "states": {"about": "All of these are r²SCAN+rVV10's, unless a key names another method. An atom's number is its place in the cell, and a bonded neighbour is any atom within about 1.3 times the sum of the covalent radii. Atoms' moments are Hirshfeld's. Where a molecule has no bound empty level, its LUMO is a state of its box. A d band's centre is taken from 10 eV below the Fermi level to 5 eV above. The dipole is the whole cell's, and is positive where its positive end is on top. Numbers differ from state to state. Positions are those of the reacting atom, its ligands and their bonded neighbours, or of the atoms around a vacancy, with the vacuum along +z.", "each": [{"state": "the starting surface", "formula": "Rh₇₆", "bonded_neighbours_Å": {"Rh76": "Rh63 2.48, Rh64 2.48, Rh68 2.48"}, "bonds_that_tie_it_to_the_surface_Å": {"Rh76": [2.48, 2.48, 2.48]}, "bader_charges_e": {"Rh76": 0.04}, "moments_muB": {"cell": 1.03, "Rh76": 1.15}, "work_function_eV": 4.85, "d_band_centres_from_the_fermi_level_eV": {"Rh76": -1.54}, "cell's_moment_by_method_muB": {"r²SCAN+rVV10": 1.0, "rev-vdW-DF2": 0.0, "RPBE": 0.5}, "dipole_e_Å": 0.24, "positions_Å": "Rh63 8.00 4.62 10.31; Rh64 10.75 4.62 10.31; Rh68 9.38 7.00 10.31; Rh76 9.37 5.41 12.22"}, {"state": "the surface with 2 Cl and 1 PMe₃ on its Rh atom", "formula": "Rh₇₆PC₃H₉Cl₂", "other_starts_relaxed_by_dft_lie_higher_by_eV": [0.0, 0.01, 0.01], "bonded_neighbours_Å": {"Rh76": "P78 2.21, Cl91 2.32, Cl77 2.32, Rh63 2.55, Rh68 2.87"}, "bonds_that_tie_it_to_the_surface_Å": {"Rh76": [2.55, 2.87]}, "ligands'_bonds_to_metal_atoms_Å": ["Cl: Cl77–Rh64 2.37, Cl77–Rh76 2.32", "PMe₃: P78–Rh76 2.21", "Cl: Cl91–Rh67 2.36, Cl91–Rh76 2.32"], "rise_from_its_starting_place_Å": 0.41, "bader_charges_e": {"Rh76": 0.26, "Cl77": -0.47, "P78": 2.01, "Cl91": -0.46, "sum over the ligands": -0.47}, "moments_muB": {"cell": 0.33, "Rh76": -0.03, "Cl77": -0.01, "P78": 0.01, "Cl91": -0.01}, "work_function_eV": 4.15, "d_band_centres_from_the_fermi_level_eV": {"Rh76": -1.86}, "dipole_e_Å": 0.84}, {"state": "the surface with 2 Cl and 2 PMe₃ on its Rh atom", "formula": "Rh₇₆P₂C₆H₁₈Cl₂", "other_starts_relaxed_by_dft_lie_higher_by_eV": [0.0, 0.0], "bonded_neighbours_Å": {"Rh76": "P79 2.31, P92 2.31, Cl78 2.35, Cl77 2.35, Rh64 2.71, Rh68 2.72"}, "bonds_that_tie_it_to_the_surface_Å": {"Rh76": [2.71, 2.72]}, "ligands'_bonds_to_metal_atoms_Å": ["Cl: Cl77–Rh63 2.35, Cl77–Rh76 2.35", "Cl: Cl78–Rh69 2.34, Cl78–Rh76 2.35", "PMe₃: P79–Rh76 2.31", "PMe₃: P92–Rh76 2.31"], "rise_from_its_starting_place_Å": 0.47, "bader_charges_e": {"Rh76": 0.26, "Cl77": -0.46, "Cl78": -0.46, "P79": 1.89, "P92": 1.89, "sum over the ligands": -0.29}, "moments_muB": {"cell": 0.94, "Rh76": -0.02, "Cl77": 0.0, "Cl78": -0.01, "P79": 0.0, "P92": 0.0}, "work_function_eV": 3.67, "d_band_centres_from_the_fermi_level_eV": {"Rh76": -2.19}, "cell's_moment_by_method_muB": {"r²SCAN+rVV10": 0.9, "rev-vdW-DF2": 0.0, "RPBE": 0.0}, "dipole_e_Å": 1.26, "positions_Å": "Rh63 8.02 4.63 10.32; Rh64 10.73 4.63 10.33; Rh68 9.37 6.97 10.33; Rh69 12.08 6.97 10.33; Rh76 10.03 5.79 12.69; Cl77 8.01 4.58 12.66; Cl78 12.04 7.00 12.67; P79 11.03 4.14 13.95; C80 12.81 3.86 13.68; C81 11.00 4.38 15.76; C82 10.34 2.46 13.80; H83 13.18 3.10 14.37; H84 13.36 4.79 13.81; H85 12.97 3.52 12.65; H86 11.50 3.54 16.26; H87 11.53 5.30 16.01; H88 9.98 4.45 16.12; H89 9.29 2.46 14.09; H90 10.90 1.77 14.43; H91 10.40 2.13 12.76; P92 9.02 7.44 13.95; C93 9.03 7.19 15.76; C94 9.71 9.11 13.80; C95 7.24 7.71 13.66; H96 10.05 7.13 16.12; H97 8.51 6.27 16.01; H98 8.52 8.03 16.25; H99 10.76 9.12 14.10; H100 9.14 9.81 14.43; H101 9.65 9.44 12.76; H102 6.86 8.47 14.35; H103 7.09 8.06 12.63; H104 6.68 6.78 13.79"}, {"state": "PMe₃", "formula": "PC₃H₉", "bader_charges_e": {"P1": 1.6}}, {"state": "the surface without its Rh atom", "formula": "Rh₇₅", "work_function_eV": 5.12, "dipole_e_Å": 0.0}, {"state": "RhCl₂(PMe₃)₂", "formula": "RhP₂C₆H₁₈Cl₂", "bonded_neighbours_Å": {"Rh1": "Cl3 2.29, Cl2 2.29, P17 2.31, P4 2.31"}, "bader_charges_e": {"Rh1": 0.46, "Cl2": -0.56, "Cl3": -0.56, "P4": 1.89, "P17": 1.89}, "moments_muB": {"molecule": 1.0, "Rh1": 0.82}, "homo_lumo_gap_eV": {"r²SCAN+rVV10": 1.32}, "positions_Å": "Rh1 10.00 9.00 10.00; Cl2 11.70 10.37 9.32; Cl3 8.29 7.64 10.69; P4 8.57 9.79 8.36; C5 9.20 11.06 7.21; C6 7.05 10.53 9.01; C7 7.96 8.49 7.24; H8 9.52 11.93 7.78; H9 8.43 11.34 6.50; H10 10.07 10.67 6.69; H11 6.37 10.83 8.20; H12 7.30 11.41 9.61; H13 6.55 9.80 9.65; H14 7.48 7.71 7.84; H15 7.24 8.89 6.52; H16 8.79 8.05 6.70; P17 11.42 8.22 11.65; C18 12.95 7.48 11.00; C19 12.03 9.52 12.76; C20 10.80 6.95 12.78; H21 13.45 8.21 10.36; H22 13.62 7.18 11.81; H23 12.71 6.60 10.39; H24 11.19 9.96 13.30; H25 12.51 10.29 12.17; H26 12.75 9.11 13.48; H27 11.57 6.67 13.51; H28 9.92 7.32 13.31; H29 10.49 6.07 12.22"}, {"state": "HCl", "formula": "HCl", "bonded_neighbours_Å": {"H1": "Cl2 1.28"}, "bader_charges_e": {"H1": 0.29, "Cl2": -0.29}}, {"state": "H₂", "formula": "H₂", "bonded_neighbours_Å": {"H1": "H2 0.74"}, "bader_charges_e": {"H1": 0.0, "H2": 0.0}}]}, "notes_on_the_results": {"doubts": ["r²SCAN makes this metal's bare face weakly magnetic, where RPBE doesn't, so its energies can include a change of that magnetism.", "The program warned of the electronic state or energy of the surface with 2 Cl and 1 PMe₃ on its Rh atom (unconfirmed state).", "The program warned of the electronic state or energy of the surface with 2 Cl and 2 PMe₃ on its Rh atom (unconfirmed state)."]}, "run_times": ["r²SCAN+rVV10 relaxation in our DFT code, with the learned potential PET-MAD choosing the steps, 8 runs (76 to 104 atoms): 6,520 to 13,517 s each on 32 vCPUs (AMD EPYC, Intel Xeon).", "r²SCAN+rVV10 single point in our DFT code, with a search for lower electronic states, 8 runs (76 to 104 atoms): 2,558 to 8,118 s each on 32 vCPUs (AMD EPYC, Intel Xeon).", "rev-vdW-DF2 single point in our DFT code, with a search for lower electronic states, 3 runs (76 to 104 atoms): 674 to 928 s each on 32 vCPUs (AMD EPYC 9755, Intel Xeon).", "RPBE single point in our DFT code, with a search for lower electronic states, 3 runs (76 to 104 atoms): 619 to 1,083 s each on 32 vCPUs (AMD EPYC, AMD EPYC 9755, Intel Xeon).", "search for low forms with the learned potential PET-MAD and D3(BJ), 5 runs (75 to 104 atoms): 997 to 1,741 s each on 16 vCPUs (AMD EPYC, Intel Xeon).", "anneals by molecular dynamics, and relaxations with a learned potential, and not DFT, 3 runs (75 to 104 atoms): 72 to 114 s each on one shared H100.", "search for a molecule's low forms with the learned potential OrbMol-v2, 4 runs (2 to 29 atoms): 9 to 283 s each on 8 vCPUs (AMD EPYC).", "r²SCAN+rVV10 relaxation of a molecule in our DFT code, with the learned potential OrbMol-v2 choosing the steps, 4 runs (2 to 29 atoms): 10 to 361 s each on 16 vCPUs (AMD EPYC).", "r²SCAN+rVV10 single point of a molecule in our DFT code, with a search for lower electronic states, 3 runs (2 to 13 atoms): 37 to 38 s each on 8 vCPUs (AMD EPYC).", "rev-vdW-DF2 single point of a molecule in our DFT code, with a search for lower electronic states, 3 runs (2 to 13 atoms): 16 to 22 s each on 8 vCPUs (AMD EPYC).", "RPBE single point of a molecule in our DFT code, with a search for lower electronic states, 3 runs (2 to 13 atoms): 8 to 13 s each on 8 vCPUs (AMD EPYC).", "r²SCAN+rVV10 relaxation in our DFT code, with the learned potential PET-MAD choosing the steps (75 atoms): 273 s on 16 vCPUs (AMD EPYC).", "r²SCAN+rVV10 single point in our DFT code, with a search for lower electronic states (75 atoms): 2,600 s on 16 vCPUs (AMD EPYC).", "rev-vdW-DF2 single point in our DFT code, with a search for lower electronic states (75 atoms): 638 s on 16 vCPUs (AMD EPYC).", "RPBE single point in our DFT code, with a search for lower electronic states (75 atoms): 964 s on 16 vCPUs (Intel Xeon).", "r²SCAN+rVV10 single point of a molecule in our DFT code, with a search for lower electronic states (29 atoms): 215 s on 16 vCPUs (AMD EPYC).", "rev-vdW-DF2 single point of a molecule in our DFT code, with a search for lower electronic states (29 atoms): 138 s on 16 vCPUs (AMD EPYC).", "RPBE single point of a molecule in our DFT code, with a search for lower electronic states (29 atoms): 76 s on 16 vCPUs (AMD EPYC).", "r²SCAN+rVV10 single point of the bulk crystal in our DFT code, with a search for lower electronic states (1 atoms): 11 s on 16 vCPUs (Intel Xeon).", "rev-vdW-DF2 single point of the bulk crystal in our DFT code, with a search for lower electronic states (1 atoms): 6 s on 16 vCPUs (AMD EPYC).", "RPBE single point of the bulk crystal in our DFT code, with a search for lower electronic states (1 atoms): 6 s on 16 vCPUs (AMD EPYC)."]}